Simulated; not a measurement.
{"material": "amorphous Al₀.₈Be₀.₂O₁.₄ on GaN", "family": "amorphous insulators on GaN and silicon carbide", "design": {"channel": "GaN", "host": "Al", "guest": "Be", "share": 0.2, "nitrogen": 0}, "what": "one periodic stack of amorphous Al₀.₈Be₀.₂O₁.₄ and GaN(0001), with two interfaces", "formula": "Al44Be11Ga120H18N120O86", "method": "Quenched from the melt with the learned potential PET-MAD, and partly relaxed in r²SCAN with the channel's inner planes held. The barriers use this stack's line-up, HSE06 edges for the channel, and dielectric-dependent PBE0 edges for the vibrating glass. The channel is two mirrored halves, whose backs are capped with hydrogen and face each other across a gap.", "check_against_measurements": {"summary": "Barriers for holes were compared with 18 photoemission values from three groups, mostly of simple oxides on GaN. A change of insulator within one group's values was 0.63 eV off, against 1.03 eV for predicting no change, but among the metal oxides alone it was hardly better than predicting no change. Barriers for electrons failed the same check (1.6 eV off, no better than no change), and oxynitrides, the interface's own dipole and the other properties are unchecked.", "properties": {"barrier for holes": {"bar": "missed, with an error in a change of 0.63 eV, where 0.5 was allowed and predicting no change gives 1.03", "least_change_taken_as_resolved": "0.65 eV"}}, "failed": {"barrier for electrons": "an error in a change of 1.63 eV, against a bar of 0.50 and 1.60 for predicting no change"}}, "known_limit": "Against 12 measured cases on GaN and SiC, ten of this method's conduction edges were within about 0.8 eV, as often high as low. MgO's was about 3 eV too low, and that of an oxide of Al and Ti 1.5 eV too high. So a change in the barrier for electrons between insulators was no better than predicting none.", "caveats": ["By our own rule, a cell is partly crystallised if its cations' strongest Bragg peak is over half a perfect crystal's. Glassy ones have 0.15 to 0.4 of it, and some lie between.", "The hybrid's gaps of these glasses can miss those of real films by about 2 eV either way. Silica's is 9.9 eV against a measured 8.9 (Afanas'ev and Stesmans, 2000), and MgO's barriers on GaN are 2.3 eV for holes and 0.1 for electrons, against a measured 1.2 and 2.8 (Supardan and colleagues, 2019)."], "against_photoemission": "This very pair wasn't compared. In the check's Al₂O₃ on GaN, the insulator's conduction edge over the channel's valence edge is 0.13 eV above the median of 3 series of measurements (whose values span 0.8 eV), and the barrier for holes is within 0.1 eV of the median of 2 series of measurements (whose values span 0.8 eV). This design may miss by another amount.", "quench_ps": 14.1, "partly_crystallised": false, "strongest_bragg_peak_of_the_cations": 0.249, "barriers_ev": {"electrons": 2.879, "holes": 1.298}, "r2scan_gap_at_one_k_point_ev": 1.796, "largest_force_left_ev_angstrom": 0.076, "structure_from_learned_potential": {"lattice_angstrom": [[9.567, 5.524, 0.0], [-9.567, 5.524, 0.0], [0.0, 0.0, 45.303]], "sites_fractional": [["Ga", 0.0082, 0.5024, 0.6181], ["Ga", 0.1723, 0.841, 0.619], ["Ga", 0.9953, 0.9979, 0.6186], ["Ga", 0.1707, 0.3316, 0.617], ["Ga", 0.3379, 0.6695, 0.6192], ["Ga", 0.3364, 0.1695, 0.6199], ["Ga", 0.503, 0.5002, 0.6179], ["Ga", 0.6656, 0.8321, 0.6197], ["Ga", 0.5047, 0.0105, 0.6193], ["Ga", 0.6784, 0.3356, 0.6205], ["Ga", 0.8393, 0.6646, 0.6182], ["Ga", 0.8354, 0.166, 0.618], ["N", 0.1732, 0.6738, 0.6056], ["N", 0.3364, 0.0046, 0.6048], ["N", 0.1661, 0.1623, 0.6051], ["N", 0.3369, 0.5023, 0.6039], ["N", 0.502, 0.8391, 0.6062], ["N", 0.5079, 0.334, 0.6064], ["N", 0.6719, 0.6678, 0.6059], ["N", 0.8309, 0.9974, 0.6044], ["N", 0.6725, 0.1705, 0.6042], ["N", 0.8397, 0.5005, 0.6044], ["N", 0.0027, 0.8345, 0.6049], ["N", 0.0031, 0.3325, 0.6049], ["Ga", 0.1678, 0.6681, 0.5621], ["Ga", 0.3338, 0.0006, 0.5619], ["Ga", 0.1666, 0.1656, 0.5619], ["Ga", 0.3338, 0.5007, 0.5614], ["Ga", 0.5003, 0.8345, 0.5624], ["Ga", 0.5014, 0.333, 0.5625], ["Ga", 0.6676, 0.6672, 0.5621], ["Ga", 0.8328, 0.9995, 0.5616], ["Ga", 0.6672, 0.1674, 0.5617], ["Ga", 0.8336, 0.4995, 0.5617], ["Ga", 0.0006, 0.8336, 0.5619], ["Ga", 0.0, 0.3329, 0.5617], ["N", 0.0, 0.5, 0.5479], ["N", 0.1667, 0.8333, 0.5479], ["N", 0.0, 0.0, 0.5479], ["N", 0.1667, 0.3333, 0.5479], ["N", 0.3333, 0.6667, 0.5479], ["N", 0.3333, 0.1667, 0.5479], ["N", 0.5, 0.5, 0.5479], ["N", 0.6667, 0.8333, 0.5479], ["N", 0.5, 0.0, 0.5479], ["N", 0.6667, 0.3333, 0.5479], ["N", 0.8333, 0.6667, 0.5479], ["N", 0.8333, 0.1667, 0.5479], ["Ga", 0.0, 0.5, 0.5047], ["Ga", 0.1667, 0.8333, 0.5047], ["Ga", 0.0, 0.0, 0.5047], ["Ga", 0.1667, 0.3333, 0.5047], ["Ga", 0.3333, 0.6667, 0.5047], ["Ga", 0.3333, 0.1667, 0.5047], ["Ga", 0.5, 0.5, 0.5047], ["Ga", 0.6667, 0.8333, 0.5047], ["Ga", 0.5, 0.0, 0.5047], ["Ga", 0.6667, 0.3333, 0.5047], ["Ga", 0.8333, 0.6667, 0.5047], ["Ga", 0.8333, 0.1667, 0.5047], ["N", 0.1667, 0.6667, 0.4905], ["N", 0.3333, 1.0, 0.4905], ["N", 0.1667, 0.1667, 0.4905], ["N", 0.3333, 0.5, 0.4905], ["N", 0.5, 0.8333, 0.4905], ["N", 0.5, 0.3333, 0.4905], ["N", 0.6667, 0.6667, 0.4905], ["N", 0.8333, 1.0, 0.4905], ["N", 0.6667, 0.1667, 0.4905], ["N", 0.8333, 0.5, 0.4905], ["N", 0.0, 0.8333, 0.4905], ["N", 1.0, 0.3333, 0.4905], ["Ga", 0.1667, 0.6667, 0.4473], ["Ga", 0.3333, 1.0, 0.4473], ["Ga", 0.1667, 0.1667, 0.4473], ["Ga", 0.3333, 0.5, 0.4473], ["Ga", 0.5, 0.8333, 0.4473], ["Ga", 0.5, 0.3333, 0.4473], ["Ga", 0.6667, 0.6667, 0.4473], ["Ga", 0.8333, 1.0, 0.4473], ["Ga", 0.6667, 0.1667, 0.4473], ["Ga", 0.8333, 0.5, 0.4473], ["Ga", 0.0, 0.8333, 0.4473], ["Ga", 1.0, 0.3333, 0.4473], ["N", 0.0, 0.5, 0.4332], ["N", 0.1667, 0.8333, 0.4332], ["N", 0.0, 0.0, 0.4332], ["N", 0.1667, 0.3333, 0.4332], ["N", 0.3333, 0.6667, 0.4332], ["N", 0.3333, 0.1667, 0.4332], ["N", 0.5, 0.5, 0.4332], ["N", 0.6667, 0.8333, 0.4332], ["N", 0.5, 0.0, 0.4332], ["N", 0.6667, 0.3333, 0.4332], ["N", 0.8333, 0.6667, 0.4332], ["N", 0.8333, 0.1667, 0.4332], ["Ga", 0.0, 0.5, 0.39], ["Ga", 0.1667, 0.8333, 0.39], ["Ga", 0.0, 0.0, 0.39], ["Ga", 0.1667, 0.3333, 0.39], ["Ga", 0.3333, 0.6667, 0.39], ["Ga", 0.3333, 0.1667, 0.39], ["Ga", 0.5, 0.5, 0.39], ["Ga", 0.6667, 0.8333, 0.39], ["Ga", 0.5, 0.0, 0.39], ["Ga", 0.6667, 0.3333, 0.39], ["Ga", 0.8333, 0.6667, 0.39], ["Ga", 0.8333, 0.1667, 0.39], ["N", 0.1667, 0.6667, 0.3759], ["N", 0.3333, 1.0, 0.3759], ["N", 0.1667, 0.1667, 0.3759], ["N", 0.3333, 0.5, 0.3759], ["N", 0.5, 0.8333, 0.3759], ["N", 0.5, 0.3333, 0.3759], ["N", 0.6667, 0.6667, 0.3759], ["N", 0.8333, 1.0, 0.3759], ["N", 0.6667, 0.1667, 0.3759], ["N", 0.8333, 0.5, 0.3759], ["N", 0.0, 0.8333, 0.3759], ["N", 1.0, 0.3333, 0.3759], ["H", 0.3333, 1.0, 0.3534], ["H", 0.1667, 0.1667, 0.3534], ["H", 0.3333, 0.5, 0.3534], ["H", 0.5, 0.8333, 0.3534], ["H", 0.6667, 0.6667, 0.3534], ["H", 0.6667, 0.1667, 0.3534], ["H", 0.8333, 0.5, 0.3534], ["H", 0.0, 0.8333, 0.3534], ["H", 1.0, 0.3333, 0.3534], ["Ga", 0.998, 0.4974, 0.0007], ["Ga", 0.1661, 0.8364, 0.9991], ["Ga", 0.9956, 0.9972, 0.0009], ["Ga", 0.1682, 0.3398, 0.0002], ["Ga", 0.3367, 0.6711, 0.0002], ["Ga", 0.3331, 0.1705, 0.0021], ["Ga", 0.5058, 0.5045, 0.0006], ["Ga", 0.6655, 0.8317, 1.0], ["Ga", 0.4992, 0.0072, 0.0025], ["Ga", 0.6677, 0.3364, 0.9974], ["Ga", 0.8428, 0.6637, 0.0009], ["Ga", 0.8267, 0.1629, 0.0], ["N", 0.1673, 0.6692, 0.0133], ["N", 0.3305, 0.0025, 0.0152], ["N", 0.1629, 0.1681, 0.0133], ["N", 0.3381, 0.5051, 0.0146], ["N", 0.5002, 0.8385, 0.0141], ["N", 0.5015, 0.3355, 0.0142], ["N", 0.6742, 0.6673, 0.0137], ["N", 0.8308, 0.9994, 0.0144], ["N", 0.6682, 0.172, 0.0145], ["N", 0.8335, 0.4962, 0.0151], ["N", 0.0026, 0.8366, 0.015], ["N", 0.9971, 0.3288, 0.0136], ["Ga", 0.1669, 0.6674, 0.0568], ["Ga", 0.3325, 0.9998, 0.0579], ["Ga", 0.1659, 0.1668, 0.0572], ["Ga", 0.3343, 0.5008, 0.0575], ["Ga", 0.5001, 0.8338, 0.0574], ["Ga", 0.5013, 0.3339, 0.0572], ["Ga", 0.668, 0.6667, 0.0571], ["Ga", 0.8329, 1.0, 0.0574], ["Ga", 0.6676, 0.1685, 0.0574], ["Ga", 0.8329, 0.499, 0.0575], ["Ga", 0.0007, 0.8337, 0.0576], ["Ga", 0.9994, 0.3324, 0.0571], ["N", 0.0, 0.5, 0.0715], ["N", 0.1667, 0.8333, 0.0715], ["N", 0.0, 0.0, 0.0715], ["N", 0.1667, 0.3333, 0.0715], ["N", 0.3333, 0.6667, 0.0715], ["N", 0.3333, 0.1667, 0.0715], ["N", 0.5, 0.5, 0.0715], ["N", 0.6667, 0.8333, 0.0715], ["N", 0.5, 0.0, 0.0715], ["N", 0.6667, 0.3333, 0.0715], ["N", 0.8333, 0.6667, 0.0715], ["N", 0.8333, 0.1667, 0.0715], ["Ga", 0.0, 0.5, 0.1147], ["Ga", 0.1667, 0.8333, 0.1147], ["Ga", 0.0, 0.0, 0.1147], ["Ga", 0.1667, 0.3333, 0.1147], ["Ga", 0.3333, 0.6667, 0.1147], ["Ga", 0.3333, 0.1667, 0.1147], ["Ga", 0.5, 0.5, 0.1147], ["Ga", 0.6667, 0.8333, 0.1147], ["Ga", 0.5, 0.0, 0.1147], ["Ga", 0.6667, 0.3333, 0.1147], ["Ga", 0.8333, 0.6667, 0.1147], ["Ga", 0.8333, 0.1667, 0.1147], ["N", 0.1667, 0.6667, 0.1288], ["N", 0.3333, 1.0, 0.1288], ["N", 0.1667, 0.1667, 0.1288], ["N", 0.3333, 0.5, 0.1288], ["N", 0.5, 0.8333, 0.1288], ["N", 0.5, 0.3333, 0.1288], ["N", 0.6667, 0.6667, 0.1288], ["N", 0.8333, 1.0, 0.1288], ["N", 0.6667, 0.1667, 0.1288], ["N", 0.8333, 0.5, 0.1288], ["N", 0.0, 0.8333, 0.1288], ["N", 1.0, 0.3333, 0.1288], ["Ga", 0.1667, 0.6667, 0.172], ["Ga", 0.3333, 1.0, 0.172], ["Ga", 0.1667, 0.1667, 0.172], ["Ga", 0.3333, 0.5, 0.172], ["Ga", 0.5, 0.8333, 0.172], ["Ga", 0.5, 0.3333, 0.172], ["Ga", 0.6667, 0.6667, 0.172], ["Ga", 0.8333, 1.0, 0.172], ["Ga", 0.6667, 0.1667, 0.172], ["Ga", 0.8333, 0.5, 0.172], ["Ga", 0.0, 0.8333, 0.172], ["Ga", 1.0, 0.3333, 0.172], ["N", 0.0, 0.5, 0.1861], ["N", 0.1667, 0.8333, 0.1861], ["N", 0.0, 0.0, 0.1861], ["N", 0.1667, 0.3333, 0.1861], ["N", 0.3333, 0.6667, 0.1861], ["N", 0.3333, 0.1667, 0.1861], ["N", 0.5, 0.5, 0.1861], ["N", 0.6667, 0.8333, 0.1861], ["N", 0.5, 0.0, 0.1861], ["N", 0.6667, 0.3333, 0.1861], ["N", 0.8333, 0.6667, 0.1861], ["N", 0.8333, 0.1667, 0.1861], ["Ga", 0.0, 0.5, 0.2293], ["Ga", 0.1667, 0.8333, 0.2293], ["Ga", 0.0, 0.0, 0.2293], ["Ga", 0.1667, 0.3333, 0.2293], ["Ga", 0.3333, 0.6667, 0.2293], ["Ga", 0.3333, 0.1667, 0.2293], ["Ga", 0.5, 0.5, 0.2293], ["Ga", 0.6667, 0.8333, 0.2293], ["Ga", 0.5, 0.0, 0.2293], ["Ga", 0.6667, 0.3333, 0.2293], ["Ga", 0.8333, 0.6667, 0.2293], ["Ga", 0.8333, 0.1667, 0.2293], ["N", 0.1667, 0.6667, 0.2434], ["N", 0.3333, 1.0, 0.2434], ["N", 0.1667, 0.1667, 0.2434], ["N", 0.3333, 0.5, 0.2434], ["N", 0.5, 0.8333, 0.2434], ["N", 0.5, 0.3333, 0.2434], ["N", 0.6667, 0.6667, 0.2434], ["N", 0.8333, 1.0, 0.2434], ["N", 0.6667, 0.1667, 0.2434], ["N", 0.8333, 0.5, 0.2434], ["N", 0.0, 0.8333, 0.2434], ["N", 1.0, 0.3333, 0.2434], ["H", 0.3333, 1.0, 0.266], ["H", 0.1667, 0.1667, 0.266], ["H", 0.3333, 0.5, 0.266], ["H", 0.5, 0.8333, 0.266], ["H", 0.6667, 0.6667, 0.266], ["H", 0.6667, 0.1667, 0.266], ["H", 0.8333, 0.5, 0.266], ["H", 0.0, 0.8333, 0.266], ["H", 1.0, 0.3333, 0.266], ["Al", 0.8746, 0.0447, 0.9385], ["O", 0.0828, 0.4269, 0.7075], ["O", 0.5817, 0.4313, 0.9063], ["O", 0.0079, 0.1749, 0.9166], ["O", 0.6368, 0.2187, 0.7115], ["Al", 0.4774, 0.2981, 0.782], ["O", 0.7846, 0.7323, 0.7524], ["O", 0.8897, 0.6595, 0.6583], ["O", 0.611, 0.6111, 0.8158], ["O", 0.971, 0.5794, 0.7126], ["Be", 0.515, 0.2395, 0.8433], ["Al", 0.7007, 0.373, 0.92], ["Al", 0.133, 0.7413, 0.777], ["O", 0.7787, 0.1291, 0.7655], ["O", 0.3925, 0.3727, 0.8012], ["O", 0.1887, 0.3397, 0.6576], ["O", 0.0366, 0.5089, 0.6586], ["O", 0.3066, 0.3203, 0.9095], ["Al", 0.7438, 0.8138, 0.8817], ["O", 0.6367, 0.8758, 0.7544], ["Al", 0.3406, 0.0362, 0.9461], ["O", 0.8623, 0.3032, 0.8125], ["O", 0.496, 0.0586, 0.9631], ["O", 0.9075, 0.9526, 0.8625], ["O", 0.6707, 0.0232, 0.7037], ["O", 0.7492, 0.3492, 0.66], ["O", 0.9232, 0.1172, 0.8161], ["Al", 0.6298, 0.0794, 0.9378], ["O", 0.938, 0.9493, 0.6585], ["O", 0.2361, 0.9207, 0.7788], ["Al", 0.9172, 0.0972, 0.8816], ["Be", 0.6084, 0.9462, 0.8445], ["O", 0.4898, 0.013, 0.754], ["O", 0.3289, 0.183, 0.9597], ["Al", 0.1938, 0.3844, 0.7286], ["O", 0.3287, 0.1841, 0.6611], ["Be", 0.8156, 0.1455, 0.8008], ["O", 0.6609, 0.29, 0.8582], ["O", 0.3302, 0.1733, 0.7627], ["Be", 0.9679, 0.5801, 0.9402], ["O", 0.0997, 0.2386, 0.8637], ["Al", 0.7917, 0.9757, 0.6774], ["O", 0.1593, 0.1014, 0.8178], ["O", 0.974, 0.8278, 0.7095], ["O", 0.6833, 0.3567, 0.9582], ["Al", 0.603, 0.991, 0.7765], ["Al", 0.9899, 0.2894, 0.8381], ["Be", 0.167, 0.8268, 0.9228], ["Al", 0.0065, 0.5715, 0.8338], ["O", 0.4201, 0.3253, 0.7108], ["O", 0.3955, 0.6221, 0.8058], ["O", 0.1739, 0.892, 0.6595], ["Al", 0.9269, 0.8103, 0.9409], ["O", 0.0317, 0.8271, 0.911], ["Al", 0.1749, 0.5391, 0.9423], ["O", 0.6111, 0.8059, 0.8553], ["O", 0.5147, 0.6506, 0.9105], ["Al", 0.148, 0.6056, 0.8835], ["O", 0.7753, 0.7201, 0.9185], ["O", 0.2031, 0.3751, 0.9599], ["Al", 0.7711, 0.03, 0.7352], ["O", 0.8348, 0.532, 0.822], ["Al", 0.911, 0.6769, 0.8891], ["O", 0.9119, 0.6723, 0.9628], ["Al", 0.5, 0.7561, 0.937], ["Be", 0.477, 0.5351, 0.793], ["O", 0.1574, 0.2119, 0.728], ["Al", 0.5559, 0.482, 0.7274], ["Be", 0.9155, 0.811, 0.7741], ["O", 0.0131, 0.4883, 0.9606], ["O", 0.508, 0.0783, 0.6572], ["O", 0.3917, 0.4782, 0.8577], ["O", 0.3225, 0.4833, 0.7003], ["Al", 0.9973, 0.8334, 0.6719], ["O", 0.3909, 0.2498, 0.8549], ["Al", 0.1507, 0.3157, 0.8989], ["Al", 0.7363, 0.3432, 0.8228], ["O", 0.7269, 0.506, 0.7119], ["O", 0.0513, 0.4668, 0.8546], ["O", 0.7822, 0.1099, 0.959], ["Al", 0.2651, 0.297, 0.8312], ["Be", 0.2997, 0.1977, 0.7294], ["O", 0.3164, 0.9617, 0.9108], ["Al", 0.3125, 0.9346, 0.7402], ["O", 0.3166, 0.7404, 0.8755], ["O", 0.3396, 0.6454, 0.6603], ["Al", 0.4944, 0.6461, 0.6778], ["O", 0.523, 0.9113, 0.9219], ["Al", 0.4377, 0.3816, 0.8815], ["O", 0.7822, 0.96, 0.9064], ["Al", 0.7808, 0.6622, 0.8262], ["Be", 0.5461, 0.052, 0.72], ["Al", 0.047, 0.0104, 0.7247], ["O", 0.0386, 0.6786, 0.8648], ["O", 0.6, 0.3785, 0.7542], ["O", 0.5613, 0.2558, 0.8094], ["O", 0.8895, 0.0132, 0.7124], ["Al", 0.345, 0.3471, 0.677], ["O", 0.3385, 0.6677, 0.9585], ["Be", 0.6881, 0.1748, 0.8747], ["Al", 0.6771, 0.17, 0.6766], ["O", 0.9039, 0.8245, 0.8095], ["Al", 0.4198, 0.9048, 0.8901], ["O", 0.8011, 0.1254, 0.658], ["O", 0.7825, 0.6816, 0.8651], ["O", 0.8398, 0.1879, 0.8667], ["O", 0.1552, 0.3658, 0.8156], ["Al", 0.4916, 0.6401, 0.8392], ["O", 0.9487, 0.9618, 0.9597], ["O", 0.644, 0.0076, 0.8129], ["O", 0.6404, 0.8014, 0.9609], ["O", 0.8629, 0.5239, 0.9122], ["O", 0.644, 0.8156, 0.6613], ["Al", 0.1814, 0.485, 0.674], ["O", 0.4888, 0.498, 0.6586], ["O", 0.5909, 0.6565, 0.7096], ["Al", 0.625, 0.72, 0.7462], ["O", 0.0275, 0.9714, 0.7631], ["O", 0.5555, 0.0172, 0.8664], ["O", 0.1901, 0.8866, 0.9596], ["Al", 0.9722, 0.9966, 0.8259], ["Al", 0.3354, 0.3398, 0.9472], ["O", 0.1292, 0.6667, 0.9226], ["O", 0.2165, 0.7387, 0.7432], ["O", 0.9675, 0.6944, 0.7656], ["Al", 0.1865, 0.0493, 0.7831], ["Al", 0.8778, 0.664, 0.7303], ["O", 0.3965, 0.9618, 0.7051], ["O", 0.1742, 0.485, 0.7578], ["Al", 0.8856, 0.5106, 0.6774], ["O", 0.4987, 0.4853, 0.9591], ["O", 0.6698, 0.2042, 0.9104], ["Al", 0.1058, 0.5659, 0.7306], ["Be", 0.6648, 0.3514, 0.7266], ["O", 0.228, 0.0364, 0.7155], ["O", 0.1667, 0.4761, 0.9065], ["Al", 0.2173, 0.5216, 0.7966], ["Al", 0.3296, 0.0337, 0.6795], ["O", 0.129, 0.6242, 0.8037], ["Al", 0.6062, 0.582, 0.9275], ["O", 0.5005, 0.5524, 0.7584]]}, "structure_after_r2scan": {"lattice_angstrom": [[9.567, 5.524, 0.0], [-9.567, 5.524, 0.0], [0.0, 0.0, 45.303]], "sites_fractional": [["Ga", 0.0052, 0.5014, 0.6182], ["Ga", 0.1688, 0.8403, 0.6195], ["Ga", 0.9925, 0.9966, 0.6187], ["Ga", 0.1671, 0.3306, 0.6174], ["Ga", 0.3347, 0.6682, 0.6196], ["Ga", 0.3354, 0.1696, 0.6192], ["Ga", 0.4999, 0.4989, 0.6183], ["Ga", 0.6621, 0.8301, 0.6198], ["Ga", 0.5001, 0.0086, 0.6205], ["Ga", 0.6757, 0.3346, 0.6209], ["Ga", 0.8369, 0.664, 0.6185], ["Ga", 0.8309, 0.1643, 0.6187], ["N", 0.1704, 0.6731, 0.6057], ["N", 0.3334, 0.0032, 0.6048], ["N", 0.1633, 0.1618, 0.6051], ["N", 0.3339, 0.5012, 0.6039], ["N", 0.499, 0.8378, 0.6063], ["N", 0.5069, 0.3348, 0.606], ["N", 0.6692, 0.6664, 0.6059], ["N", 0.8279, 0.9967, 0.6045], ["N", 0.6684, 0.1688, 0.6046], ["N", 0.8373, 0.4998, 0.6045], ["N", 0.9997, 0.8336, 0.6048], ["N", 0.9992, 0.3308, 0.605], ["Ga", 0.1677, 0.6682, 0.5623], ["Ga", 0.3336, 0.0003, 0.5621], ["Ga", 0.1661, 0.1656, 0.562], ["Ga", 0.3335, 0.5006, 0.5616], ["Ga", 0.4998, 0.8345, 0.5627], ["Ga", 0.5017, 0.3334, 0.5625], ["Ga", 0.6673, 0.667, 0.5623], ["Ga", 0.8325, 0.9996, 0.5619], ["Ga", 0.6666, 0.1671, 0.5621], ["Ga", 0.8333, 0.4994, 0.5619], ["Ga", 0.0003, 0.8335, 0.5619], ["Ga", 0.9994, 0.3326, 0.5619], ["N", 0.0, 0.5, 0.5479], ["N", 0.1667, 0.8333, 0.5479], ["N", 0.0, 0.0, 0.5479], ["N", 0.1667, 0.3333, 0.5479], ["N", 0.3333, 0.6667, 0.5479], ["N", 0.3333, 0.1667, 0.5479], ["N", 0.5, 0.5, 0.5479], ["N", 0.6667, 0.8333, 0.5479], ["N", 0.5, 0.0, 0.5479], ["N", 0.6667, 0.3333, 0.5479], ["N", 0.8333, 0.6667, 0.5479], ["N", 0.8333, 0.1667, 0.5479], ["Ga", 0.0, 0.5, 0.5047], ["Ga", 0.1667, 0.8333, 0.5047], ["Ga", 0.0, 0.0, 0.5047], ["Ga", 0.1667, 0.3333, 0.5047], ["Ga", 0.3333, 0.6667, 0.5047], ["Ga", 0.3333, 0.1667, 0.5047], ["Ga", 0.5, 0.5, 0.5047], ["Ga", 0.6667, 0.8333, 0.5047], ["Ga", 0.5, 0.0, 0.5047], ["Ga", 0.6667, 0.3333, 0.5047], ["Ga", 0.8333, 0.6667, 0.5047], ["Ga", 0.8333, 0.1667, 0.5047], ["N", 0.1667, 0.6667, 0.4905], ["N", 0.3333, 1.0, 0.4905], ["N", 0.1667, 0.1667, 0.4905], ["N", 0.3333, 0.5, 0.4905], ["N", 0.5, 0.8333, 0.4905], ["N", 0.5, 0.3333, 0.4905], ["N", 0.6667, 0.6667, 0.4905], ["N", 0.8333, 1.0, 0.4905], ["N", 0.6667, 0.1667, 0.4905], ["N", 0.8333, 0.5, 0.4905], ["N", 0.0, 0.8333, 0.4905], ["N", 1.0, 0.3333, 0.4905], ["Ga", 0.1667, 0.6667, 0.4473], ["Ga", 0.3333, 1.0, 0.4473], ["Ga", 0.1667, 0.1667, 0.4473], ["Ga", 0.3333, 0.5, 0.4473], ["Ga", 0.5, 0.8333, 0.4473], ["Ga", 0.5, 0.3333, 0.4473], ["Ga", 0.6667, 0.6667, 0.4473], ["Ga", 0.8333, 1.0, 0.4473], ["Ga", 0.6667, 0.1667, 0.4473], ["Ga", 0.8333, 0.5, 0.4473], ["Ga", 0.0, 0.8333, 0.4473], ["Ga", 1.0, 0.3333, 0.4473], ["N", 0.0, 0.5, 0.4332], ["N", 0.1667, 0.8333, 0.4332], ["N", 0.0, 0.0, 0.4332], ["N", 0.1667, 0.3333, 0.4332], ["N", 0.3333, 0.6667, 0.4332], ["N", 0.3333, 0.1667, 0.4332], ["N", 0.5, 0.5, 0.4332], ["N", 0.6667, 0.8333, 0.4332], ["N", 0.5, 0.0, 0.4332], ["N", 0.6667, 0.3333, 0.4332], ["N", 0.8333, 0.6667, 0.4332], ["N", 0.8333, 0.1667, 0.4332], ["Ga", 0.0, 0.5, 0.39], ["Ga", 0.1667, 0.8333, 0.39], ["Ga", 0.0, 0.0, 0.39], ["Ga", 0.1667, 0.3333, 0.39], ["Ga", 0.3333, 0.6667, 0.39], ["Ga", 0.3333, 0.1667, 0.39], ["Ga", 0.5, 0.5, 0.39], ["Ga", 0.6667, 0.8333, 0.39], ["Ga", 0.5, 0.0, 0.39], ["Ga", 0.6667, 0.3333, 0.39], ["Ga", 0.8333, 0.6667, 0.39], ["Ga", 0.8333, 0.1667, 0.39], ["N", 0.1667, 0.6667, 0.3759], ["N", 0.3333, 1.0, 0.3759], ["N", 0.1667, 0.1667, 0.3759], ["N", 0.3333, 0.5, 0.3759], ["N", 0.5, 0.8333, 0.3759], ["N", 0.5, 0.3333, 0.3759], ["N", 0.6667, 0.6667, 0.3759], ["N", 0.8333, 1.0, 0.3759], ["N", 0.6667, 0.1667, 0.3759], ["N", 0.8333, 0.5, 0.3759], ["N", 0.0, 0.8333, 0.3759], ["N", 1.0, 0.3333, 0.3759], ["H", 0.3333, 1.0, 0.3534], ["H", 0.1667, 0.1667, 0.3534], ["H", 0.3333, 0.5, 0.3534], ["H", 0.5, 0.8333, 0.3534], ["H", 0.6667, 0.6667, 0.3534], ["H", 0.6667, 0.1667, 0.3534], ["H", 0.8333, 0.5, 0.3534], ["H", 0.0, 0.8333, 0.3534], ["H", 1.0, 0.3333, 0.3534], ["Ga", 0.9965, 0.4948, 0.0006], ["Ga", 0.1641, 0.8334, 0.9991], ["Ga", 0.9942, 0.9945, 0.0012], ["Ga", 0.1665, 0.3368, 0.0004], ["Ga", 0.3359, 0.6683, 0.9995], ["Ga", 0.3319, 0.1677, 0.0019], ["Ga", 0.5038, 0.5022, 0.9998], ["Ga", 0.6643, 0.8297, 0.0001], ["Ga", 0.4978, 0.0051, 0.0022], ["Ga", 0.666, 0.3347, 0.9974], ["Ga", 0.8422, 0.6608, 0.0011], ["Ga", 0.825, 0.1604, 0.9998], ["N", 0.1669, 0.6667, 0.013], ["N", 0.3296, 0.0005, 0.0152], ["N", 0.1621, 0.1657, 0.0134], ["N", 0.337, 0.503, 0.0145], ["N", 0.4984, 0.836, 0.014], ["N", 0.4997, 0.3339, 0.014], ["N", 0.6726, 0.6645, 0.0134], ["N", 0.8297, 0.9975, 0.0145], ["N", 0.6668, 0.1701, 0.0143], ["N", 0.8324, 0.4933, 0.0153], ["N", 0.0014, 0.8344, 0.0153], ["N", 0.9958, 0.3262, 0.0138], ["Ga", 0.167, 0.6672, 0.0566], ["Ga", 0.3324, 0.9997, 0.0577], ["Ga", 0.1658, 0.1666, 0.0571], ["Ga", 0.3343, 0.5008, 0.0573], ["Ga", 0.4995, 0.8335, 0.0572], ["Ga", 0.5011, 0.3339, 0.057], ["Ga", 0.6677, 0.6661, 0.0569], ["Ga", 0.8327, 0.9999, 0.0574], ["Ga", 0.6674, 0.1683, 0.0572], ["Ga", 0.8327, 0.4986, 0.0575], ["Ga", 0.0006, 0.8335, 0.0577], ["Ga", 0.9991, 0.332, 0.0571], ["N", 0.0, 0.5, 0.0715], ["N", 0.1667, 0.8333, 0.0715], ["N", 0.0, 0.0, 0.0715], ["N", 0.1667, 0.3333, 0.0715], ["N", 0.3333, 0.6667, 0.0715], ["N", 0.3333, 0.1667, 0.0715], ["N", 0.5, 0.5, 0.0715], ["N", 0.6667, 0.8333, 0.0715], ["N", 0.5, 0.0, 0.0715], ["N", 0.6667, 0.3333, 0.0715], ["N", 0.8333, 0.6667, 0.0715], ["N", 0.8333, 0.1667, 0.0715], ["Ga", 0.0, 0.5, 0.1147], ["Ga", 0.1667, 0.8333, 0.1147], ["Ga", 0.0, 0.0, 0.1147], ["Ga", 0.1667, 0.3333, 0.1147], ["Ga", 0.3333, 0.6667, 0.1147], ["Ga", 0.3333, 0.1667, 0.1147], ["Ga", 0.5, 0.5, 0.1147], ["Ga", 0.6667, 0.8333, 0.1147], ["Ga", 0.5, 0.0, 0.1147], ["Ga", 0.6667, 0.3333, 0.1147], ["Ga", 0.8333, 0.6667, 0.1147], ["Ga", 0.8333, 0.1667, 0.1147], ["N", 0.1667, 0.6667, 0.1288], ["N", 0.3333, 1.0, 0.1288], ["N", 0.1667, 0.1667, 0.1288], ["N", 0.3333, 0.5, 0.1288], ["N", 0.5, 0.8333, 0.1288], ["N", 0.5, 0.3333, 0.1288], ["N", 0.6667, 0.6667, 0.1288], ["N", 0.8333, 1.0, 0.1288], ["N", 0.6667, 0.1667, 0.1288], ["N", 0.8333, 0.5, 0.1288], ["N", 0.0, 0.8333, 0.1288], ["N", 1.0, 0.3333, 0.1288], ["Ga", 0.1667, 0.6667, 0.172], ["Ga", 0.3333, 1.0, 0.172], ["Ga", 0.1667, 0.1667, 0.172], ["Ga", 0.3333, 0.5, 0.172], ["Ga", 0.5, 0.8333, 0.172], ["Ga", 0.5, 0.3333, 0.172], ["Ga", 0.6667, 0.6667, 0.172], ["Ga", 0.8333, 1.0, 0.172], ["Ga", 0.6667, 0.1667, 0.172], ["Ga", 0.8333, 0.5, 0.172], ["Ga", 0.0, 0.8333, 0.172], ["Ga", 1.0, 0.3333, 0.172], ["N", 0.0, 0.5, 0.1861], ["N", 0.1667, 0.8333, 0.1861], ["N", 0.0, 0.0, 0.1861], ["N", 0.1667, 0.3333, 0.1861], ["N", 0.3333, 0.6667, 0.1861], ["N", 0.3333, 0.1667, 0.1861], ["N", 0.5, 0.5, 0.1861], ["N", 0.6667, 0.8333, 0.1861], ["N", 0.5, 0.0, 0.1861], ["N", 0.6667, 0.3333, 0.1861], ["N", 0.8333, 0.6667, 0.1861], ["N", 0.8333, 0.1667, 0.1861], ["Ga", 0.0, 0.5, 0.2293], ["Ga", 0.1667, 0.8333, 0.2293], ["Ga", 0.0, 0.0, 0.2293], ["Ga", 0.1667, 0.3333, 0.2293], ["Ga", 0.3333, 0.6667, 0.2293], ["Ga", 0.3333, 0.1667, 0.2293], ["Ga", 0.5, 0.5, 0.2293], ["Ga", 0.6667, 0.8333, 0.2293], ["Ga", 0.5, 0.0, 0.2293], ["Ga", 0.6667, 0.3333, 0.2293], ["Ga", 0.8333, 0.6667, 0.2293], ["Ga", 0.8333, 0.1667, 0.2293], ["N", 0.1667, 0.6667, 0.2434], ["N", 0.3333, 1.0, 0.2434], ["N", 0.1667, 0.1667, 0.2434], ["N", 0.3333, 0.5, 0.2434], ["N", 0.5, 0.8333, 0.2434], ["N", 0.5, 0.3333, 0.2434], ["N", 0.6667, 0.6667, 0.2434], ["N", 0.8333, 1.0, 0.2434], ["N", 0.6667, 0.1667, 0.2434], ["N", 0.8333, 0.5, 0.2434], ["N", 0.0, 0.8333, 0.2434], ["N", 1.0, 0.3333, 0.2434], ["H", 0.3333, 1.0, 0.266], ["H", 0.1667, 0.1667, 0.266], ["H", 0.3333, 0.5, 0.266], ["H", 0.5, 0.8333, 0.266], ["H", 0.6667, 0.6667, 0.266], ["H", 0.6667, 0.1667, 0.266], ["H", 0.8333, 0.5, 0.266], ["H", 0.0, 0.8333, 0.266], ["H", 1.0, 0.3333, 0.266], ["Al", 0.8674, 0.0337, 0.939], ["O", 0.0766, 0.4327, 0.7084], ["O", 0.5726, 0.4185, 0.9058], ["O", 0.9992, 0.1633, 0.9168], ["O", 0.6341, 0.2224, 0.7122], ["Al", 0.4575, 0.2713, 0.7809], ["O", 0.7684, 0.725, 0.7536], ["O", 0.8862, 0.6591, 0.6584], ["O", 0.5933, 0.5909, 0.8164], ["O", 0.961, 0.5801, 0.7124], ["Be", 0.4985, 0.2209, 0.8429], ["Al", 0.6947, 0.3641, 0.9202], ["Al", 0.1154, 0.7318, 0.7791], ["O", 0.7693, 0.1171, 0.766], ["O", 0.3712, 0.3471, 0.7994], ["O", 0.1808, 0.3386, 0.6578], ["O", 0.0323, 0.5078, 0.6586], ["O", 0.2984, 0.3115, 0.9093], ["Al", 0.7177, 0.7966, 0.8831], ["O", 0.6165, 0.8652, 0.7541], ["Al", 0.3379, 0.0313, 0.9458], ["O", 0.85, 0.2938, 0.813], ["O", 0.4935, 0.0531, 0.9627], ["O", 0.8893, 0.9381, 0.8632], ["O", 0.6454, 0.0168, 0.7042], ["O", 0.7439, 0.3467, 0.6603], ["O", 0.911, 0.1071, 0.8169], ["Al", 0.6242, 0.067, 0.9374], ["O", 0.9299, 0.9458, 0.6582], ["O", 0.2203, 0.9098, 0.7841], ["Al", 0.904, 0.0839, 0.8821], ["Be", 0.5957, 0.9342, 0.8448], ["O", 0.4887, 0.0161, 0.7569], ["O", 0.3272, 0.1787, 0.9596], ["Al", 0.1853, 0.389, 0.7306], ["O", 0.3315, 0.1923, 0.6594], ["Be", 0.8077, 0.1381, 0.8011], ["O", 0.6455, 0.2757, 0.8581], ["O", 0.3135, 0.1363, 0.7592], ["Be", 0.9644, 0.5717, 0.9405], ["O", 0.0884, 0.2264, 0.8638], ["Al", 0.7859, 0.9699, 0.6764], ["O", 0.1416, 0.0893, 0.818], ["O", 0.954, 0.8214, 0.7102], ["O", 0.6767, 0.361, 0.9585], ["Al", 0.5959, 0.9813, 0.778], ["Al", 0.9772, 0.2782, 0.8387], ["Be", 0.1627, 0.8196, 0.9225], ["Al", 0.9888, 0.5577, 0.8351], ["O", 0.4022, 0.3191, 0.7112], ["O", 0.3799, 0.6054, 0.8065], ["O", 0.1655, 0.8913, 0.6595], ["Al", 0.9304, 0.8047, 0.942], ["O", 0.0291, 0.8214, 0.9112], ["Al", 0.1705, 0.5303, 0.9421], ["O", 0.5948, 0.7931, 0.8549], ["O", 0.5364, 0.6614, 0.9085], ["Al", 0.1352, 0.5944, 0.8838], ["O", 0.7769, 0.7062, 0.921], ["O", 0.1976, 0.3671, 0.9601], ["Al", 0.7479, 0.0206, 0.7344], ["O", 0.8181, 0.5191, 0.823], ["Al", 0.8985, 0.6699, 0.8905], ["O", 0.9203, 0.6692, 0.9641], ["Al", 0.5004, 0.7496, 0.9365], ["Be", 0.4593, 0.5147, 0.7932], ["O", 0.1423, 0.2172, 0.7348], ["Al", 0.5397, 0.4728, 0.7283], ["Be", 0.8986, 0.7995, 0.7749], ["O", 0.0095, 0.4789, 0.9608], ["O", 0.4983, 0.0697, 0.6584], ["O", 0.3796, 0.4642, 0.858], ["O", 0.3114, 0.4805, 0.7006], ["Al", 0.9911, 0.8335, 0.6732], ["O", 0.3758, 0.2335, 0.8545], ["Al", 0.1409, 0.3044, 0.8987], ["Al", 0.7203, 0.3299, 0.8227], ["O", 0.7124, 0.5031, 0.7134], ["O", 0.0371, 0.4547, 0.8556], ["O", 0.7772, 0.1032, 0.9592], ["Al", 0.2478, 0.2814, 0.8309], ["Be", 0.2728, 0.1924, 0.728], ["O", 0.3108, 0.9546, 0.9108], ["Al", 0.3122, 0.9414, 0.7477], ["O", 0.3044, 0.7282, 0.8758], ["O", 0.334, 0.6445, 0.6605], ["Al", 0.487, 0.6435, 0.6784], ["O", 0.5128, 0.8999, 0.9218], ["Al", 0.4269, 0.3658, 0.8808], ["O", 0.7701, 0.9484, 0.9076], ["Al", 0.7639, 0.6487, 0.8275], ["Be", 0.533, 0.0613, 0.7219], ["Al", 0.0249, 0.0071, 0.7249], ["O", 0.023, 0.666, 0.8659], ["O", 0.5806, 0.3655, 0.7544], ["O", 0.5448, 0.237, 0.809], ["O", 0.8711, 0.0099, 0.7121], ["Al", 0.3364, 0.346, 0.677], ["O", 0.3375, 0.6574, 0.9576], ["Be", 0.6773, 0.1639, 0.8748], ["Al", 0.6656, 0.1633, 0.6777], ["O", 0.8864, 0.8117, 0.8103], ["Al", 0.4089, 0.8924, 0.89], ["O", 0.7912, 0.1196, 0.6586], ["O", 0.7653, 0.6692, 0.8667], ["O", 0.8285, 0.1768, 0.8676], ["O", 0.1413, 0.3556, 0.816], ["Al", 0.4774, 0.6258, 0.8393], ["O", 0.9456, 0.9547, 0.9603], ["O", 0.6349, 0.9979, 0.814], ["O", 0.6379, 0.802, 0.9612], ["O", 0.8572, 0.5145, 0.9129], ["O", 0.6381, 0.8112, 0.6613], ["Al", 0.1754, 0.4847, 0.675], ["O", 0.4808, 0.4969, 0.6587], ["O", 0.5774, 0.6496, 0.7104], ["Al", 0.6082, 0.7101, 0.7472], ["O", 0.0131, 0.9585, 0.7628], ["O", 0.5443, 0.0063, 0.8668], ["O", 0.1881, 0.8838, 0.9597], ["Al", 0.9549, 0.9834, 0.827], ["Al", 0.3292, 0.3325, 0.9469], ["O", 0.1242, 0.6588, 0.9231], ["O", 0.207, 0.7441, 0.745], ["O", 0.9519, 0.6837, 0.7661], ["Al", 0.1674, 0.0376, 0.7835], ["Al", 0.862, 0.6587, 0.7307], ["O", 0.3739, 0.9902, 0.7107], ["O", 0.1637, 0.4912, 0.7588], ["Al", 0.8824, 0.5092, 0.6771], ["O", 0.4906, 0.4837, 0.958], ["O", 0.6624, 0.1953, 0.911], ["Al", 0.0965, 0.5713, 0.7314], ["Be", 0.6571, 0.3517, 0.7274], ["O", 0.186, 0.0573, 0.7062], ["O", 0.1594, 0.4659, 0.9065], ["Al", 0.2014, 0.5131, 0.7978], ["Al", 0.3064, 0.04, 0.6809], ["O", 0.1124, 0.6137, 0.8053], ["Al", 0.6054, 0.5707, 0.9269], ["O", 0.483, 0.5419, 0.7589]]}, "definitions": "The barrier for holes is the channel's valence edge less the insulator's, and that for electrons is the insulator's conduction edge less the channel's. By our own rule, the glass's valence edge passes over one filled level for every 20 anions, which in oxides usually puts it 0.2 to 0.7 eV under the highest, and with nitrogen can put it further. Its conduction edge passes over up to as many empty levels that are spread over fewer than ten atoms.", "run_times": ["r²SCAN and HSE06 on the channel's crystal (4 atoms): 11 s on 16 vCPUs (Intel Xeon).", "melt, quench and vibrations of the glass with PET-MAD, 6 runs (132 atoms): 2,837 to 5,105 s each on 4 vCPUs (AMD EPYC).", "r²SCAN relaxation of the glass in the DFT code, 6 runs (132 atoms): 118 to 275 s each on 16 vCPUs (AMD EPYC).", "levels of the glass in the DFT code, once with HSE06 and twice with dielectric-dependent PBE0, 6 runs (132 atoms): 145 to 341 s each on 16 vCPUs (AMD EPYC, Intel Xeon).", "melt and quench of the insulator on the channel with PET-MAD, 10 runs (309 atoms): 724 to 2,104 s each on 16 vCPUs (AMD EPYC, Intel Xeon).", "r²SCAN relaxation of the stack in the DFT code, 10 runs (399 atoms): 314 to 657 s each on 16 vCPUs (AMD EPYC, Intel Xeon)."]}